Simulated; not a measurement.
{"formula": "FePd5Se", "space_group": "P4/mmm", "property": "relaxed structure and formation energy", "method": {"name": "r²SCAN", "program": "dft", "known_error": "On magnetic metals in our tests, it missed measured formation enthalpies by 0.08 eV per atom and volumes by 2% on average. Its competing phases and elements may have used any of our builds. Put on one zero, their energies agreed within 0.13 meV per atom in nine of ten, but about one magnetic run in fifty ended in another state."}, "notes": ["A learned potential took the relaxation's first steps, and DFT finished it. No distortion of lower symmetry was looked for, except any that an order of spins or orbitals brings, so the crystal may be unstable against one.", "The hull is built from a list of measured and predicted phases of these elements, in the same method. Most of those were relaxed by a learned potential and then loosely by DFT, which in a few left the potential's cell as it was.", "In our tests the cohesive energies of 22 transition metals missed by 0.4 eV per atom on average, and a compound carries its elements' errors in proportion.", "The states at the Fermi level are averaged over about 0.1 eV.", "A label such as Pd1 counts that element's sites, in the structure's order.", "Our list of phases has no other structure of this formula, so none was compared.", "r²SCAN can give a metal moments that are too large, or that the real one lacks, and can choose the wrong order."], "values": {"formation_energy_eV_per_atom": -0.189, "energy_above_hull_meV_per_atom": 29, "cohesive_energy_eV_per_atom": 4.15, "band_gap_eV": 0.0, "states_at_fermi_level_per_eV_per_atom": 0.57, "unenhanced_sommerfeld_coefficient_mJ_per_K2_per_mol_of_atoms": 1.34, "density_g_per_cm3": 10.07, "volume_Å3_per_atom": 15.71, "magnetic_order": "antiferromagnetic", "kind_of_order_is_decided_in_this_method": true, "net_moment_μB_per_formula_unit": 0.0, "dimensions_of_bonding": 3, "is_polar": false, "nearest_neighbours_Å": {"Pd–Se": 2.57, "Fe–Pd": 2.73, "Pd–Pd": 2.73}, "neighbours": {"Fe": "12 Pd (8 at 2.73 and 4 at 2.79 Å) [cuboctahedron]", "Pd1": "8 Pd at 2.73 Å and 4 Fe at 2.79 Å [cuboctahedron]", "Pd2": "2 Se at 2.57 Å, 2 Fe at 2.73 Å and 7 Pd (2 at 2.73, 4 at 2.79 and 1 at 3.29 Å)", "Se": "8 Pd at 2.57 Å [SePd₈ cube]"}, "shortest_distances_of_other_pairs_Å": {"Fe–Fe": 3.95}, "lowest_mixture_of_other_formulas": [{"formula": "Fe2Pd7", "space_group": "Fmmm", "share_of_atoms": 0.486, "formation_energy_eV_per_atom": -0.157, "structure_is_by_analogy": true}, {"formula": "Pd17Se15", "space_group": "Pm-3m", "share_of_atoms": 0.305, "formation_energy_eV_per_atom": -0.375, "structure_is_from": "the Materials Project"}, {"formula": "FePd5", "space_group": "Cmmm", "share_of_atoms": 0.209, "formation_energy_eV_per_atom": -0.135, "structure_is_from": "Alexandria"}], "energy_above_that_mixture_meV_per_atom": 29}, "structure": {"cell": {"a": 3.95, "c": 7.051}, "sites": [["Fe", "1a", 0, 0, 0], ["Pd", "1c", 0.5, 0.5, 0], ["Pd", "4i", 0, 0.5, 0.2669], ["Se", "1d", 0.5, 0.5, 0.5]], "relaxed_in": "r²SCAN", "before_relaxation": {"source": "a calculated one from the Alexandria database", "space_group": "P4/mmm", "cell": {"a": 3.974, "c": 7.133}, "sites": [["Fe", "1a", 0, 0, 0], ["Pd", "1c", 0.5, 0.5, 0], ["Pd", "4i", 0, 0.5, 0.2679], ["Se", "1d", 0.5, 0.5, 0.5]]}}, "notes_on_the_results": {"notes": ["The formation energy is relative to ferromagnetic bcc Fe, fcc Pd (ferromagnetic in r²SCAN, unlike the real metal; the moments lower that metal by about 10 meV per Pd atom) and trigonal Se."]}, "run_times": {"relaxation_and_ground_state": ["The learned potential PET-OMat, first guess at the structure, which DFT may not use (7 atoms): 9 s on 4 vCPUs (AMD EPYC).", "r²SCAN single point, 11 runs: from 8 s (7 atoms, 384 k-points, light settings) to 40 s (14 atoms, 192 k-points, spin-polarised, light settings) on 4 vCPUs, summing to 3.6 min.", "r²SCAN single point, 3 runs (14 atoms, spin-polarised): from 9 s (250 k-points, light settings) to 16 s (392 k-points) on 16 vCPUs (AMD EPYC), summing to 40 s.", "r²SCAN relaxation (7 atoms, 384 k-points, spin-polarised, 4 steps): 11 s on 16 vCPUs (AMD EPYC).", "r²SCAN single point with band energies (14 atoms, 392 k-points, bands at 123 k-points, spin-polarised): 33 s on 16 vCPUs (AMD EPYC).", "Together these used 37 vCPU-minutes."]}}